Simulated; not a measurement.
{"series": "Guests making the same hops into vacancies of amorphous TiN, in which only the guest changes", "guest": "Ru", "host": "amorphous TiN", "what": "One Ru atom on a site of Ti, hopping into a vacancy of that site's element beside it. A real glass needn't diffuse by vacancies, which can close up, above all when it's warm.", "method": "Plane-wave PAW DFT in our DFT code, in neutral cells at the host's own lattice, with a Gaussian smearing of 0.1 eV and no vibrational terms. r²SCAN relaxed the atoms to about 0.025 eV/Å, and ran climbing-image elastic bands to 0.06, at the one k-point (¼, ¼, ¼) and without the program's default test that a top has only one unstable direction. Its energies are single points with a search for lower electronic states, on a shifted 2×2×2 mesh, with a smooth cutoff centred on 510 eV, and are extrapolated to no smearing. PBEsol and RPBE have the same structures, scaled to the host's volume in that functional, with no relaxation or search of their own, so a very low barrier can come out negative. They start from r²SCAN's state, or for a foreign guest from V to Ni afresh, with a moment on it.", "search": "The learned potential PET-MAD-S 1.6 tried 16 random vacancies, each with up to three of its nearest like atoms. 15 stayed open at both ends of a hop with a barrier, and each took its easiest such hop. r²SCAN ran 8 of them for the host's own atom, and these are among those that it confirmed. So they aren't a fair sample of all its sites, and probably favour that atom over a guest. A guest starts from that atom's band. The potential also relaxed three bowed paths for it, and r²SCAN ran the lowest that went another way, if that was about as low. Other neighbours' hops, and the vacancy's way back round the guest, weren't tried.", "definitions": "The substitution energy is that of exchanging a host atom for the guest, with both elements as reservoirs. It and the binding count from any lower state to which the host relaxed once its atom was put back (host_settled_by_eV). A vacancy's formation energy is against its own element too. The binding is positive where the guest makes the vacancy cheaper to form. The barrier is the path's top over its start. The activation over the host's own atom is the guest's barrier, less that atom's on the same hop and less the binding. An element's reference is its crystal, relaxed in each functional: hexagonal close-packed Ru; hexagonal close-packed Ti. A rate is (kT/h) exp(−barrier/kT), with that prefactor assumed, for a guest that is already at the start. It ignores the hop back, and so is no rate of diffusion. Neighbours lie within 0.45 Å of the sum of the two covalent radii. Charges and volumes are Bader's, and are null where the program warned of unstable basins at or beside the guest, and for Be, whose charges proved erratic. Moments are Hirshfeld's, and in a host that is otherwise no magnet a small one on the cell alone may be an artefact. atoms_near lists those within 3.6 Å of the guest, by their x, y and z from it in Å. band is at the one k-point, and gives each image's distance of the guest from its start in Å, and its energy in eV. Of the other bands, an unfinished one was usually stopped as too high, so its top is no saddle, and one to no well ends under 0.05 eV below its top. band's_warnings are the program's own codes. estimated_change_at_a_relaxed_volume_eV comes from the pressures and the bulk modulus, and isn't included in any value.", "lab_check": "This sort of host hasn't been checked. In metallic glasses, changes between guests in the main method's mean activation over the host's own atom missed those in measured activation energies of diffusion by 105% of their size.", "known_errors": "Sites differ, and one guest's barriers in one host scatter by a median 60% of their mean. A missed path leaves a barrier too high. Twice as many bowed paths from another seed moved 48 barriers by a mean of 0.000 eV (0.0% of their mean size). Going from the one k-point to the mesh moved 1309 barriers of voids and vacancies by a mean of 0.05 eV (5% of their mean size), and a 3×3×3 mesh then moved 16 voids' barriers by a mean of 0.02 eV (1% of their mean size). VASP's r²SCAN, on the same structures, differed from 23 barriers by a mean of 0.005 eV (0.5% of their mean size). The test of a top's order left 13 voids' barriers unchanged, 12 of them in metallic glasses. Three more, in trial cells of nitrides, gave no comparison, as the repeat found a lower start. No larger cell was tried.", "the_host": {"cells": "2 periodic cells with no surface, chosen from four or five for a low energy and no strong Bragg peak, though so small a cell can be partly ordered or demixed. Learned potentials quenched them from the melt (PET-MAD-S 1.6 at about 700 and 2000 K/ps), with springs to keep hot anions from pairing. The learned PET-MAD-S 1.6 annealed each briefly and kept whichever of 340 or more local disturbances, swaps of unlike atoms among them, lowered it, and r²SCAN relaxed it to about zero stress. Such a glass can still settle further, and a deposited film can be more porous, less pure or crystalline.", "atoms_in_a_cell": {"N": 60, "Ti": 60}, "in_r²SCAN_without_spin": {"density_g_cm3": 4.77, "one_cell's_rough_bulk_modulus_GPa": 200, "states_at_the_Fermi_level_per_eV_and_atom": 0.4, "mean_Bader_charges_e": {"N": -1.73, "Ti": 1.73}}}, "over_the_hops": {"on_Ti_sites": {"substitution_energy_eV": {"count": 4, "mean": {"r²SCAN": 2.86, "PBEsol": 2.99, "RPBE": 2.66}, "r²SCAN's_range": [2.23, 3.43], "r²SCAN's_standard_error": 0.29, "methods'_agreement_beyond_0.05_eV": {"on_each_member's_sign": {"agree": 4, "disagree": 0}, "on_each_pair's_order": {"agree": 6, "disagree": 0}}}, "binding_to_the_vacancy_eV": {"count": 2, "mean": {"r²SCAN": -0.06, "PBEsol": -0.18, "RPBE": -0.05}, "r²SCAN's_range": [-0.15, 0.03], "r²SCAN's_standard_error": 0.09, "methods'_agreement_beyond_0.05_eV": {"on_each_member's_sign": {"agree": 1, "disagree": 0, "too_close_to_tell": 1}, "on_each_pair's_order": {"agree": 1, "disagree": 0}}}, "barrier_eV": {"count": 4, "mean": {"r²SCAN": 1.19, "PBEsol": 1.3, "RPBE": 1.12}, "r²SCAN's_range": [0.32, 1.88], "r²SCAN's_standard_error": 0.37, "methods'_agreement_beyond_0.05_eV": {"on_each_member's_sign": {"agree": 4, "disagree": 0}, "on_each_pair's_order": {"agree": 6, "disagree": 0}}}, "activation_over_the_host's_own_atom_eV": {"count": 2, "mean": {"PBEsol": 0.34, "RPBE": 0.33}, "r²SCAN's_range": [-0.16], "r²SCAN's_standard_error": 0.4, "methods'_agreement_beyond_0.05_eV": {"on_each_member's_sign": {"agree": 1, "disagree": 1}, "on_each_pair's_order": {"agree": 1, "disagree": 0}}}}}, "hops": [{"hop": 1, "cell": 1, "between_sites_of": "Ti", "left_the_site": "With no vacancy beside it, the guest slid 2.4 Å off the site.", "no_binding": "The guest's places with and without the vacancy are 2.7 Å apart, so the difference between two sites would count as binding.", "doubts": ["Some of these results are doubtful; see the notes after them."], "barrier_eV": {"r²SCAN": 0.32, "PBEsol": 0.49, "RPBE": 0.26}, "end_over_start_eV": {"r²SCAN": -0.92, "PBEsol": -0.69, "RPBE": -0.85}, "substitution_energy_eV": {"r²SCAN": 2.23, "PBEsol": 2.53, "RPBE": 2.02}, "barrier_of_the_host's_own_atom_eV": {"r²SCAN": 0.94, "PBEsol": 0.95, "RPBE": 0.81}, "log10_of_the_hop's_rate_per_s": {"100 °C": {"r²SCAN": 8.5, "PBEsol": 6.3, "RPBE": 9.3, "spread": 3.0}, "400 °C": {"r²SCAN": 10.7, "PBEsol": 9.5, "RPBE": 11.2, "spread": 1.7}}, "in_r²SCAN": {"with_no_vacancy": {"distance_from_the_site_Å": 2.4, "neighbours": {"N": {"count": 3, "shortest_Å": 2.03, "mean_Å": 2.07}, "Ti": {"count": 9, "shortest_Å": 2.47, "mean_Å": 2.89}}, "charge_e": -0.23, "volume_Å³": 18.2, "moment_μB": 0.0}, "at_the_start": {"neighbours": {"N": {"count": 5, "shortest_Å": 2.09, "mean_Å": 2.14}, "Ti": {"count": 6, "shortest_Å": 2.59, "mean_Å": 2.83}}, "charge_e": 0.69, "volume_Å³": 14.8, "moment_μB": 0.0, "atoms_near": "N 1.50 -0.34 1.41; N -0.62 -2.00 0.16; N -2.11 0.16 -0.19; N 1.19 -0.18 -1.77; N 0.12 2.22 -0.34; Ti -1.59 1.90 0.73; Ti 0.16 -2.02 -1.71; Ti 1.13 -2.35 1.05; Ti 2.78 -0.43 -0.21; Ti 0.30 0.04 2.96; N -0.32 1.89 2.44; Ti -2.45 -1.81 -0.70; N 2.28 -2.37 -0.59; Ti -1.50 -2.54 2.02; N 3.22 1.52 -0.36"}, "at_the_top": {"neighbours": {"N": {"count": 4, "shortest_Å": 1.95, "mean_Å": 2.17}, "Ti": {"count": 7, "shortest_Å": 2.59, "mean_Å": 3.0}}, "charge_e": 0.47, "volume_Å³": 17.1, "moment_μB": 0.3, "cell's_moment_μB": 0.3, "moment's_size_in_each_method_μB": {"r²SCAN": 0.3, "PBEsol": 0.0, "RPBE": 0.0}}, "moving_most_across_the_top": "the guest", "at_the_end": {"neighbours": {"N": {"count": 4, "shortest_Å": 2.11, "mean_Å": 2.28}, "Ti": {"count": 8, "shortest_Å": 2.44, "mean_Å": 2.88}}, "charge_e": -0.2, "volume_Å³": 18.0, "moment_μB": 0.0}, "jump_Å": 3.06, "neighbours_left_behind": 9, "other_atoms_that_moved_over_1_Å": [], "band": [[0.0, 0.0], [0.5, 0.13], [1.0, 0.27], [1.8, -0.44], [2.3, -0.84], [2.9, -1.23], [3.1, -0.92]], "band's_warnings": ["neb_end_point"], "moved_with_spin": false, "rise_in_the_cell's_pressure_from_start_to_top_GPa": 0.53, "estimated_change_at_a_relaxed_volume_eV": {"barrier": 0.0}}, "notes_on_the_results": {"doubts": ["Between its ends the band dips 0.3 eV below both, so the barrier isn't that of leaving the lowest state on the way."]}}, {"hop": 2, "cell": 1, "between_sites_of": "Ti", "doubts": ["Some of these results are doubtful; see the notes after them."], "end_over_start_eV": {"r²SCAN": 0.36, "PBEsol": 0.22, "RPBE": 0.22}, "substitution_energy_eV": {"r²SCAN": 2.55, "PBEsol": 2.76, "RPBE": 2.38}, "binding_to_the_vacancy_eV": {"r²SCAN": 0.03, "PBEsol": -0.03, "RPBE": 0.06}, "activation_over_the_host's_own_atom_eV": {"PBEsol": 0.57, "RPBE": 0.79}, "barrier_of_the_host's_own_atom_eV": {"r²SCAN": 1.05, "PBEsol": 1.15, "RPBE": 0.8}, "vacancy's_formation_energy_with_no_guest_eV": {"r²SCAN": 2.95, "PBEsol": 3.41, "RPBE": 2.58}, "log10_of_the_hop's_rate_per_s": {"100 °C": {"r²SCAN": -10.4, "PBEsol": -9.9, "RPBE": -9.3, "spread": 1.1}, "400 °C": {"r²SCAN": 0.3, "PBEsol": 0.5, "RPBE": 0.8, "spread": 0.5}}, "in_r²SCAN": {"with_no_vacancy": {"distance_from_the_site_Å": 0.6, "neighbours": {"N": {"count": 3, "shortest_Å": 2.06, "mean_Å": 2.1}, "Ti": {"count": 10, "shortest_Å": 2.41, "mean_Å": 2.98}}, "charge_e": -0.13, "volume_Å³": 18.4, "moment_μB": 0.0}, "at_the_start": {"neighbours": {"N": {"count": 3, "shortest_Å": 2.05, "mean_Å": 2.1}, "Ti": {"count": 9, "shortest_Å": 2.39, "mean_Å": 2.94}}, "charge_e": -0.13, "volume_Å³": 19.0, "moment_μB": 0.0}, "at_the_top": {"neighbours": {"N": {"count": 3, "shortest_Å": 1.98, "mean_Å": 2.06}, "Ti": {"count": 6, "shortest_Å": 2.78, "mean_Å": 3.07}}, "charge_e": 0.47, "volume_Å³": 19.8, "moment_μB": 1.0, "cell's_moment_μB": 0.6, "moment's_size_in_each_method_μB": {"r²SCAN": 1.0, "PBEsol": 0.0, "RPBE": 0.6}, "atoms_near": "N -1.07 0.62 1.54; N 1.99 0.05 -0.26; N -0.48 0.31 -2.10; N 0.48 -2.43 -0.99; Ti 1.13 -0.94 -2.36; Ti -2.30 -0.09 -1.59; Ti -2.33 -0.81 1.63; Ti 0.05 0.30 3.18; Ti 2.41 2.04 -0.46; N -1.55 -2.60 1.26; Ti 3.03 0.59 1.67; Ti -1.57 2.42 2.15"}, "moving_most_across_the_top": "the guest", "at_the_end": {"neighbours": {"N": {"count": 4, "shortest_Å": 2.11, "mean_Å": 2.14}, "Ti": {"count": 8, "shortest_Å": 2.71, "mean_Å": 2.93}}, "charge_e": 0.39, "volume_Å³": 16.9, "moment_μB": 0.0}, "jump_Å": 3.58, "neighbours_left_behind": 11, "other_atoms_that_moved_over_1_Å": [], "band": [[0.0, 0.0], [0.5, 0.68], [1.3, 0.57], [1.7, 1.19], [2.1, 1.8], [2.6, 1.17], [3.3, 0.75], [3.6, 0.47]], "other_bands'_tops_eV": ["1.80"], "moved_with_spin": false, "rise_in_the_cell's_pressure_from_start_to_top_GPa": 0.06, "estimated_change_at_a_relaxed_volume_eV": {"barrier": 0.0}}, "notes_on_the_results": {"doubts": ["The single points' electronic states put r²SCAN's barrier about 0.1 eV lower than those in which the atoms were moved."]}}, {"hop": 3, "cell": 2, "between_sites_of": "Ti", "no_binding": "Beside the vacancy the guest led to an arrangement that is lower for the host's own atom too, and that gain would count as binding.", "barrier_eV": {"r²SCAN": 1.88, "PBEsol": 2.02}, "end_over_start_eV": {"r²SCAN": 0.21, "PBEsol": 0.14, "RPBE": 0.17}, "substitution_energy_eV": {"r²SCAN": 3.43, "PBEsol": 3.48, "RPBE": 3.21}, "barrier_of_the_host's_own_atom_eV": {"r²SCAN": 2.2, "PBEsol": 2.25, "RPBE": 1.92}, "vacancy's_formation_energy_with_no_guest_eV": {"r²SCAN": 2.98, "PBEsol": 3.53, "RPBE": 2.64}, "log10_of_the_hop's_rate_per_s": {"100 °C": {"r²SCAN": -12.5, "PBEsol": -14.4, "RPBE": -11.2, "spread": 3.2}, "400 °C": {"r²SCAN": -0.9, "PBEsol": -2.0, "RPBE": -0.2, "spread": 1.8}}, "in_r²SCAN": {"with_no_vacancy": {"distance_from_the_site_Å": 0.2, "neighbours": {"N": {"count": 5, "shortest_Å": 2.0, "mean_Å": 2.17}, "Ti": {"count": 10, "shortest_Å": 2.63, "mean_Å": 3.04}}, "charge_e": 0.49, "volume_Å³": 15.5, "moment_μB": 0.0}, "at_the_start": {"neighbours": {"N": {"count": 5, "shortest_Å": 2.02, "mean_Å": 2.14}, "Ti": {"count": 10, "shortest_Å": 2.88, "mean_Å": 3.11}}, "charge_e": 0.69, "volume_Å³": 15.2, "moment_μB": 0.0}, "at_the_top": {"neighbours": {"N": {"count": 4, "shortest_Å": 2.01, "mean_Å": 2.16}, "Ti": {"count": 6, "shortest_Å": 2.67, "mean_Å": 2.88}}, "charge_e": 0.5, "volume_Å³": 16.7, "moment_μB": 0.8, "cell's_moment_μB": 1.2, "moment's_size_in_each_method_μB": {"r²SCAN": 0.8, "PBEsol": 0.0, "RPBE": 0.5}}, "moving_most_across_the_top": "the guest", "at_the_end": {"neighbours": {"N": {"count": 6, "shortest_Å": 2.06, "mean_Å": 2.14}, "Ti": {"count": 9, "shortest_Å": 2.77, "mean_Å": 2.99}}, "charge_e": 1.01, "volume_Å³": 12.6, "moment_μB": 0.0, "cell's_moment_μB": 0.5}, "jump_Å": 2.53, "neighbours_left_behind": 9, "other_atoms_that_moved_over_1_Å": [], "band": [[0.0, 0.0], [0.1, 0.14], [0.1, 0.3], [0.2, 0.43], [0.7, 1.11], [1.4, 1.86], [2.1, 1.44], [2.5, 0.15]], "moved_with_spin": false, "rise_in_the_cell's_pressure_from_start_to_top_GPa": 0.43, "estimated_change_at_a_relaxed_volume_eV": {"barrier": 0.0}}}, {"hop": 4, "cell": 2, "between_sites_of": "Ti", "barrier_eV": {"r²SCAN": 0.85, "PBEsol": 0.99, "RPBE": 0.78}, "end_over_start_eV": {"r²SCAN": -0.77, "PBEsol": -0.72, "RPBE": -0.7}, "substitution_energy_eV": {"r²SCAN": 3.24, "PBEsol": 3.18, "RPBE": 3.03}, "binding_to_the_vacancy_eV": {"r²SCAN": -0.15, "PBEsol": -0.33, "RPBE": -0.15}, "activation_over_the_host's_own_atom_eV": {"r²SCAN": -0.16, "PBEsol": 0.11, "RPBE": -0.12}, "barrier_of_the_host's_own_atom_eV": {"r²SCAN": 1.16, "PBEsol": 1.21, "RPBE": 1.05}, "vacancy's_formation_energy_with_no_guest_eV": {"r²SCAN": 2.35, "PBEsol": 2.69, "RPBE": 1.91}, "log10_of_the_hop's_rate_per_s": {"100 °C": {"r²SCAN": 1.5, "PBEsol": -0.5, "RPBE": 2.4, "spread": 2.9}, "400 °C": {"r²SCAN": 6.8, "PBEsol": 5.7, "RPBE": 7.3, "spread": 1.6}}, "in_r²SCAN": {"with_no_vacancy": {"distance_from_the_site_Å": 0.2, "neighbours": {"N": {"count": 4, "shortest_Å": 2.06, "mean_Å": 2.08}, "Ti": {"count": 8, "shortest_Å": 2.55, "mean_Å": 2.93}}, "charge_e": 0.26, "volume_Å³": 17.9, "moment_μB": 0.0}, "at_the_start": {"neighbours": {"N": {"count": 4, "shortest_Å": 1.95, "mean_Å": 2.16}, "Ti": {"count": 6, "shortest_Å": 2.56, "mean_Å": 2.84}}, "charge_e": 0.18, "volume_Å³": 19.3, "moment_μB": 0.0, "atoms_near": "N -0.20 -0.85 -1.74; N -0.21 2.04 0.05; N 0.02 0.00 2.17; N 2.23 0.66 -0.85; Ti -0.31 -1.89 1.70; Ti -2.19 -1.15 -0.82; Ti -0.57 1.77 1.96; Ti 1.78 -0.94 -2.01; Ti -0.03 -2.74 -0.95; N -1.66 -2.71 0.22; Ti 1.37 3.09 0.36"}, "at_the_top": {"neighbours": {"N": {"count": 2, "shortest_Å": 1.9, "mean_Å": 1.92}, "Ti": {"count": 8, "shortest_Å": 2.4, "mean_Å": 3.14}}, "charge_e": 0.03, "volume_Å³": 21.3, "moment_μB": 0.0}, "moving_most_across_the_top": "the guest", "at_the_end": {"neighbours": {"N": {"count": 4, "shortest_Å": 2.03, "mean_Å": 2.13}, "Ti": {"count": 8, "shortest_Å": 2.49, "mean_Å": 3.02}}, "charge_e": 0.28, "volume_Å³": 17.2, "moment_μB": 0.0, "cell's_moment_μB": 0.5}, "jump_Å": 2.23, "neighbours_left_behind": 6, "other_atoms_that_moved_over_1_Å": [], "band": [[0.0, 0.0], [0.1, 0.08], [0.5, 0.46], [0.7, 0.76], [1.0, 0.85], [1.4, 0.56], [1.8, -0.33], [2.1, -0.78], [2.1, -0.8], [2.2, -0.76]], "band's_warnings": ["neb_end_point"], "other_bands'_tops_eV": ["1.45 (unfinished)"], "moved_with_spin": false, "rise_in_the_cell's_pressure_from_start_to_top_GPa": 0.37, "estimated_change_at_a_relaxed_volume_eV": {"barrier": -0.01}}}], "run_times": ["r²SCAN relaxations and elastic bands in our DFT code, for a hop into a vacancy, 8 runs (119 atoms): 20 to 71 s each on one H200.", "searches for lower electronic states, and single points in r²SCAN, PBEsol and RPBE, in our DFT code, 14 runs (119 to 120 atoms): 31 to 145 s each on one H200.", "a search for paths on the learned potential PET-MAD-S 1.6, 4 runs (119 atoms): 501 to 825 s each on 4 vCPUs (AMD EPYC, Intel Xeon).", "r²SCAN relaxations in our DFT code, of a guest on the host's site, 4 runs (120 atoms): 15 to 17 s each on one H200.", "r²SCAN relaxation of an element's crystal in our DFT code, 2 runs (2 atoms): 12 s each on 8 vCPUs (AMD EPYC).", "PBEsol relaxation of an element's crystal in our DFT code, 2 runs (2 atoms): 8 to 9 s each on 8 vCPUs (AMD EPYC).", "RPBE relaxation of an element's crystal in our DFT code, 2 runs (2 atoms): 8 s each on 8 vCPUs (AMD EPYC)."]}